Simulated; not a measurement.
{"formula": "Si3N4", "crystal": "β-Si3N4", "space_group": "P6_3/m", "property": "how much a point defect lowers the lattice thermal conductivity", "of": {"defect": "a vacancy on Si's site", "site": "6h (0.1754, 0.406, 0.25)", "charge": -4, "unpaired_electrons": 0, "masses_amu": {"Si": 28.1}, "1e20_per_cm3_as_percent_of_the_atoms": 0.1}, "series": ["Defects on Si's site in β-Si3N4, at a charge of −4, as scatterers of heat", "A vacancy on Si's site in β-Si3N4, at each charge, as a scatterer of heat", "A vacancy on Si's site in different crystals, at a charge of −4, as a scatterer of heat"], "method": {"programs": "VASP 6.6.1 for the forces, phono3py 4.13 for three-phonon scattering and the Boltzmann equation, FourPhonon 1.3 for four-phonon scattering, and our own scripts for the sum over the three lowest branches, isotope scattering (by Tamura's formula), relaxations, force constants and T-matrix", "steps": ["The defect was relaxed in r²SCAN from only 3 starting structures, which ended within 0.01 eV of each other, and the lowest was kept, so a lower structure may have been missed. Its charge and spin were chosen to give a closed shell, and we haven't checked that this charge is the stable one at any Fermi level.", "It was relaxed in r²SCAN in supercells of 84 and 210 sites, and from r²SCAN's structure in HSE06 and in PBEsol in 84, each at that method's own lattice constants, in a uniform background charge. Its distances and stretching constants are given for the large supercell in r²SCAN, and for the small one in the other two.", "In each of those, force constants were calculated for the first neighbours of the vacant site, and for any far-moved or spin-bearing atoms and their neighbours, by moves of ±0.02 Å, with symmetry used for equivalent atoms. In r²SCAN's small supercell that was done for the nearest 16 atoms, out to about the second neighbours, and every method takes the outer ones' part from there. HSE06 and PBEsol take the change from the small supercell to the large one from r²SCAN. Further out, to about 9 Å, the change in the force constants comes from the defect's strain and the pure crystal's third-order constants.", "Each phonon's rate of scattering is the T-matrix's, which holds to all orders for one defect in an endless crystal (after Mingo and others, 2010). It's averaged over the defect's orientations, multiplied by the concentration, and added to the phonon's other rates. A rate that is given for a frequency is a weighted mean over the phonons within about 12% of it, each scaled to it as the fourth power (or within about 20% and as the square, for the pure crystal's). So near a sharp resonance it can be far from the rate at that very frequency. Mass and bonds interfere, so their separate parts don't add up to the whole. A resonance here is a frequency at which one scattering channel's phase shift rises through an odd multiple of π/2, where that channel scatters as strongly as it can. It may be sharp or very broad, and is counted only if the shift goes on by at least 0.1π before it falls back. The shifts are found with the crystal's spectrum smoothed over about 0.2% of its highest frequency, so a resonance that needs a sharper feature of that spectrum, such as a flat band's edge, isn't counted. In 200 tests on coarser grids of frequencies and wavevectors, 96% gave the same result within 3%. In the others the lowest resonance moved by up to 60%, or was found on only one grid.", "The pure crystal was relaxed in each method, at 0 K and with no thermal expansion. HSE06's was relaxed in r²SCAN with the hybrid's change in the forces and stress added, as found in a supercell of 84 atoms.", "Its harmonic force constants come from moving each atom by ±0.02 Å, in r²SCAN in a supercell of 210 atoms. HSE06's and PBEsol's are those, plus the method's own difference from r²SCAN in 84 atoms. Each supercell has one k-point, away from Γ, and a cutoff of 420 eV. The dipoles' long-range part has VASP's Born charges in PBEsol, and the electronic permittivity in r²SCAN from our DFT code. It's multiplied by 1.01 in HSE06 and 0.93 in PBEsol, as fitted to their distant force constants.", "Its third- and fourth-order constants were fitted to the forces in small, randomly shaken supercells, in r²SCAN and in PBEsol. HSE06 has no fit of its own. It takes r²SCAN's, with the third order multiplied by 1.01, the ratio of the two methods' cubic forces in one shaken supercell.", "The conductivity is the lattice's alone, with three-phonon, four-phonon and natural isotope scattering, and is a mean over directions unless one is named. Relaxation times were summed over a mesh of 1,701 wavevectors, except in the three lowest branches, which our own script summed over 6,000 distinct ones that crowd towards Γ. There the three- and four-phonon rates are interpolated, with the three-phonon ones near Γ calculated on meshes two and four times as fine. For longer waves than were calculated, both are taken to fall as the square of the frequency. What the full solution of the Boltzmann equation adds to the relaxation times' result was taken from a mesh of 275 wavevectors, and the tunnelling between branches was added."], "known_error": "This method missed our pass mark against measurements at 300 K. For 11 impurities that give few free carriers, r²SCAN's added thermal resistivity is typically off by a factor of 1.6, either way, where the mark was 1.5. The worst three are off by 2.5 to 3, and the conductivity itself typically by 22%. Of 21 pairs of their samples that differ clearly, 15 are in the right order. A twelfth impurity gave no result. It's much worse for dopants that give free carriers. For five in Si, 3C-SiC and GaN, the measured added resistivity is typically four times r²SCAN's, and can be far more, probably because the carriers' own scattering is left out. So these values aren't those of a crystal with that many free carriers. The change in the force constants is cut off beyond the nearest atoms, in every method alike. Against r²SCAN's own forces for a frozen sound wave, on ten dopants, that put the bonds' part of the scattering off by about 10% in the middle of the acoustic band, and by a typical factor of 1.5 (2.7 at worst) at the lowest frequencies tested, either way. Against published calculations of 12 defects, r²SCAN's added resistivity is within 40% for nine. For three shallow dopants it's about two to four times smaller than theirs, which we haven't explained."}, "results": {"r²SCAN": {"mean_conductivity_at_300_K_without_free_carriers_W_per_m_K": {"pure": 208, "1e17 per cm³": 207, "1e18 per cm³": 202, "1e19 per cm³": 167, "1e20 per cm³": 87.4, "1e21 per cm³": 34.9}, "defects_per_cm3_that_lower_it_by": {"a tenth": 4.1e+18, "half": 6.1e+19}, "with_1e20_defects_per_cm3": {"fall_at_300_K_percent": 58, "added_thermal_resistivity_at_300_K_m_K_per_kW": 6.6, "other_conductivities_W_per_m_K": {"across c, at 300 K": {"pure": 143, "with_defects": 70.2}, "along c, at 300 K": {"pure": 337, "with_defects": 122}, "at 200 K": {"pure": 395, "with_defects": 130}, "at 400 K": {"pure": 137, "with_defects": 67.8}, "at 600 K": {"pure": 80.8, "with_defects": 48.5}, "with boundaries that limit free paths to 20 nm, at 300 K": {"pure": 25.1, "with_defects": 15.3}, "with boundaries that limit free paths to 100 nm, at 300 K": {"pure": 66.8, "with_defects": 27.9}, "with boundaries that limit free paths to 1000 nm, at 300 K": {"pure": 143, "with_defects": 50.2}}, "below_which_half_of_the_heat_is_carried_by_relaxation_times_at_300_K": {"frequency_THz": {"pure": 5.0}, "free_path_nm": {"pure": 260}}, "mean_scattering_rates_of_phonons_at_300_K_per_ns": {"2 THz": {"by_the_defects": 1.2, "in_the_pure_crystal": 5.8}, "3 THz": {"by_the_defects": 16, "in_the_pure_crystal": 13}, "4 THz": {"by_the_defects": 23, "in_the_pure_crystal": 17}, "6 THz": {"by_the_defects": 250, "in_the_pure_crystal": 37}, "8 THz": {"by_the_defects": 240, "in_the_pure_crystal": 52}, "12 THz": {"by_the_defects": 190, "in_the_pure_crystal": 86}}}, "lowest_resonance": {"frequency_THz": 5.2}, "the_neighbours_of_the_empty_site": [{"to": "1 N", "distance_Å": 1.82}, {"to": "1 N", "distance_Å": 1.87}, {"to": "2 N", "distance_Å": 1.94}], "Si's_neighbours_in_the_pure_crystal": [{"to": "4 N", "distance_Å": 1.73, "stretching_constant_eV_per_Å2": 15.8}]}, "HSE06": {"mean_conductivity_at_300_K_without_free_carriers_W_per_m_K": {"pure": 207, "1e17 per cm³": 207, "1e18 per cm³": 201, "1e19 per cm³": 165, "1e20 per cm³": 85.7, "1e21 per cm³": 34.4}, "defects_per_cm3_that_lower_it_by": {"a tenth": 3.9e+18, "half": 5.9e+19}, "with_1e20_defects_per_cm3": {"fall_at_300_K_percent": 59, "added_thermal_resistivity_at_300_K_m_K_per_kW": 6.8, "other_conductivities_W_per_m_K": {"across c, at 300 K": {"pure": 143, "with_defects": 68.8}, "along c, at 300 K": {"pure": 336, "with_defects": 119}, "at 200 K": {"pure": 391, "with_defects": 127}, "at 400 K": {"pure": 137, "with_defects": 66.9}, "at 600 K": {"pure": 81.0, "with_defects": 48.0}, "with boundaries that limit free paths to 20 nm, at 300 K": {"pure": 25.3, "with_defects": 15.4}, "with boundaries that limit free paths to 100 nm, at 300 K": {"pure": 67.2, "with_defects": 27.8}, "with boundaries that limit free paths to 1000 nm, at 300 K": {"pure": 143, "with_defects": 49.3}}, "below_which_half_of_the_heat_is_carried_by_relaxation_times_at_300_K": {"frequency_THz": {"pure": 5.0}, "free_path_nm": {"pure": 260}}, "mean_scattering_rates_of_phonons_at_300_K_per_ns": {"2 THz": {"by_the_defects": 1.3, "in_the_pure_crystal": 6.0}, "3 THz": {"by_the_defects": 17, "in_the_pure_crystal": 13}, "4 THz": {"by_the_defects": 25, "in_the_pure_crystal": 17}, "6 THz": {"by_the_defects": 250, "in_the_pure_crystal": 37}, "8 THz": {"by_the_defects": 240, "in_the_pure_crystal": 53}, "12 THz": {"by_the_defects": 190, "in_the_pure_crystal": 86}}}, "lowest_resonance": {"frequency_THz": 5.1}, "the_neighbours_of_the_empty_site": [{"to": "1 N", "distance_Å": 1.84}, {"to": "1 N", "distance_Å": 1.88}, {"to": "2 N", "distance_Å": 1.93}], "Si's_neighbours_in_the_pure_crystal": [{"to": "4 N", "distance_Å": 1.73, "stretching_constant_eV_per_Å2": 16.1}]}, "PBEsol": {"mean_conductivity_at_300_K_without_free_carriers_W_per_m_K": {"pure": 165, "1e17 per cm³": 164, "1e18 per cm³": 160, "1e19 per cm³": 132, "1e20 per cm³": 67.8, "1e21 per cm³": 27.1}, "defects_per_cm3_that_lower_it_by": {"a tenth": 4.1e+18, "half": 5.9e+19}, "with_1e20_defects_per_cm3": {"fall_at_300_K_percent": 59, "added_thermal_resistivity_at_300_K_m_K_per_kW": 8.7, "other_conductivities_W_per_m_K": {"across c, at 300 K": {"pure": 113, "with_defects": 53.8}, "along c, at 300 K": {"pure": 267, "with_defects": 95.8}, "at 200 K": {"pure": 306, "with_defects": 97.6}, "at 400 K": {"pure": 110, "with_defects": 53.6}, "at 600 K": {"pure": 65.5, "with_defects": 38.9}, "with boundaries that limit free paths to 20 nm, at 300 K": {"pure": 23.3, "with_defects": 14.2}, "with boundaries that limit free paths to 100 nm, at 300 K": {"pure": 59.0, "with_defects": 24.7}, "with boundaries that limit free paths to 1000 nm, at 300 K": {"pure": 118, "with_defects": 41.4}}, "below_which_half_of_the_heat_is_carried_by_relaxation_times_at_300_K": {"frequency_THz": {"pure": 4.9}, "free_path_nm": {"pure": 210}}, "mean_scattering_rates_of_phonons_at_300_K_per_ns": {"2 THz": {"by_the_defects": 2.1, "in_the_pure_crystal": 7.8}, "3 THz": {"by_the_defects": 24, "in_the_pure_crystal": 17}, "4 THz": {"by_the_defects": 43, "in_the_pure_crystal": 21}, "6 THz": {"by_the_defects": 240, "in_the_pure_crystal": 45}, "8 THz": {"by_the_defects": 240, "in_the_pure_crystal": 66}, "12 THz": {"by_the_defects": 180, "in_the_pure_crystal": 110}}}, "lowest_resonance": {"frequency_THz": 4.7}, "the_neighbours_of_the_empty_site": [{"to": "1 N", "distance_Å": 1.83}, {"to": "1 N", "distance_Å": 1.86}, {"to": "2 N", "distance_Å": 1.92}], "Si's_neighbours_in_the_pure_crystal": [{"to": "4 N", "distance_Å": 1.74, "stretching_constant_eV_per_Å2": 15.6}]}}, "agreement": "At 300 K, 1e20 of these defects per cm³ lower the mean conductivity by 58% in r²SCAN, 59% in HSE06 and 59% in PBEsol. So the methods roughly agree on the added resistivity, whose largest value is 1.31 times the smallest. The lowest resonance is at 5.2 THz in r²SCAN, 5.1 THz in HSE06 and 4.7 THz in PBEsol.", "structure": {"host": {"cell_in_Å": {"r²SCAN": {"a": 7.605, "c": 2.906}, "HSE06": {"a": 7.598, "c": 2.902}, "PBEsol": {"a": 7.626, "c": 2.911}}, "sites_in_r²SCAN": [["Si", "6h", 0.1754, 0.406, 0.25], ["N", "2c", 0.3333, 0.6667, 0.25], ["N", "6h", 0.3303, 0.299, 0.25]], "starting_structure": "a measured one from the Crystallography Open Database"}, "nearby_atoms_in_r²SCAN_in_Å_from_the_empty_site_with_x_along_a_and_y_in_the_plane_of_a_and_b": [["N", 1.67, -0.73, 0.0], ["N", 0.23, 1.86, 0.0], ["N", -0.98, -0.42, -1.61], ["N", -0.98, -0.43, 1.61], ["Si", -0.03, 0.0, -2.83], ["Si", -0.03, 0.0, 2.83], ["Si", -1.13, 2.71, 0.0], ["Si", 1.75, 2.37, 0.0], ["Si", 2.38, -1.14, 1.39], ["Si", 2.38, -1.14, -1.39], ["Si", -2.19, -1.48, 1.46], ["Si", -2.19, -1.48, -1.46], ["N", -2.62, 1.78, 0.0], ["N", -2.23, -2.47, 0.0]]}, "notes": {"on all the methods": ["These values are for this defect alone, spread at random, with no clusters or precipitates. The higher concentrations may be far more than the crystal can dissolve.", "A charged defect comes with free carriers or with other defects that balance its charge, and their own scattering is left out, as is any heat that carriers conduct. For a shallow dopant, the free carriers can scatter more than the dopant does.", "The charge's pull on the ions is included only within the supercell. In 16 tests in r²SCAN, carrying it on to 11 Å by Coulomb's law typically raised the added resistivity by about 10% (from −4 to +21%), so it's probably a little low here, unless other charges screen that pull. The rates at the lowest frequencies typically rose by half, and at most nearly threefold, while some others fell. In 56 more tests it moved the lowest resonance by over 10% in about a tenth, and at most by a factor of two.", "In r²SCAN the defect has less symmetry in the small supercell than in the large one. So where HSE06 and PBEsol split neighbours or stiffnesses that are alike in r²SCAN, that's probably their small supercell's doing.", "Spin–orbit coupling is left out.", "In r²SCAN, the added resistivity at 1e20 per cm³ changes by 1.2% without the finest mesh of wavevectors, by relaxation times, and by 9.9% if the second neighbours' own force constants come from the strain alone.", "Our conductivity of pure β-Si3N4 is about twice the measured one in r²SCAN and HSE06, and 1.5 times in PBEsol. Li and others (1999) found 69 W/(m K) across c and 180 along it, in single grains of a ceramic, and Tatsumi, Togo and Tanaka (arXiv:1612.08480), who quote that, calculated nearly the same. We haven't explained the gap, though fresh force constants in PBEsol gave our own value again within 5%. So our conductivities, and the shares by which defects lower them, may be much too high.", "The pure crystal's own force constants and scattering rates were calculated once beforehand, in 600 core-hours, which the runs below leave out.", "VASP prints its BRMIX warning once in a charged cell's first, rough run, since that starts from neutral atoms' density. That one is harmless."]}, "run_times": ["r²SCAN relaxation in VASP, 3 runs (83 atoms): 411 to 643 s each on 16 vCPUs (AMD EPYC, Intel Xeon).", "r²SCAN force constants in VASP, 3 runs (83 atoms): 681 to 1,676 s each on 16 vCPUs (AMD EPYC, Intel Xeon).", "the change in the force constants, and the supercell's stability, 4 runs: 2 s each on 4 vCPUs (AMD EPYC, Intel Xeon).", "r²SCAN relaxation in VASP, 2 runs (209 atoms): 316 to 4,658 s each on 32 vCPUs (AMD EPYC, Intel Xeon).", "r²SCAN force constants in VASP, 3 runs (209 atoms): 1,390 to 2,216 s each on 32 vCPUs (AMD EPYC).", "the T-matrix, and the Boltzmann equation in phono3py, 3 runs: 135 to 150 s each on 16 vCPUs (Intel Xeon).", "the scattering's phase shifts, for any resonances, 3 runs: 64 to 84 s each on 16 vCPUs (AMD EPYC, Intel Xeon).", "HSE06 relaxation in VASP (83 atoms): 607 s on 16 vCPUs (AMD EPYC).", "HSE06 force constants in VASP, 2 runs (83 atoms): 1,645 to 2,277 s each on 16 vCPUs (AMD EPYC).", "PBEsol relaxation in VASP (83 atoms): 151 s on 16 vCPUs (AMD EPYC).", "PBEsol force constants in VASP (83 atoms): 550 s on 16 vCPUs (AMD EPYC)."]}